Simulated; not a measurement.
{"what": "The passage of one N atom through monolayer h-BN with a six-atom hole (one ring) whose 6 rim atoms each carry one H.", "series": ["Non-metal atoms through monolayer h-BN with a six-atom hole (one ring) whose 6 rim atoms each carry one H (the atom changes)", "N atoms through openings in monolayer h-BN (the opening changes)", "N atoms through sheets with a six-atom hole (one ring) whose 6 rim atoms each carry one H (the sheet changes)"], "method": "Plane-wave PAW DFT in VASP 6.6.1, with Gaussian smearing of 0.01 eV, and a correction of the energy for the cell's dipole. Structures, and every value that names no other method, are from r²SCAN+rVV10 on Γ alone, at its own lattice constant. Structures, paths and vibrations are on quicker settings (450 eV, coarser grids and softer datasets), and the values under energies are single points at 500 eV. At each minimum and top the next lower total moment was tried too. So was the next higher, if the free guest and the empty sheet have that much, if moments were opposed, or if the gap for turning a spin was under 1.2 eV. Where a low-lying state had two or more unpaired electrons on separate atoms, one start with those opposed was tried as well. The values of HSE06+D3(BJ), rev-vdW-DF2, RPBE+D3(0) are single points at those structures, from r²SCAN+rVV10's lowest spin state and any of another total within 0.4 eV, and not their own minima or saddles. D3 is added by the library dftd3, with no three-body term. The periodic cell is neutral, with one guest, and the sheet free-standing, with no substrate or field. Spin is collinear, with no spin–orbit coupling. Energies are static, with no zero-point or thermal terms, except where they say so.", "search": "The learned potential PET-MAD-S 1.6 proposed the structures: it dropped the atom on up to ten spots of each face (or of one, where they're alike) and put it at 16 random places in the sheet, all within 3.5 Å of the defect's middle, and relaxed 1 way through, of which 1 had its minima relaxed in DFT. The minima and tops given here were then relaxed in r²SCAN+rVV10, with every atom free and the cell fixed, by our own optimiser. A hop's images were roughly relaxed across it, each with a spring to its proposed place, and its saddle was then converged with no spring. A saddle's order was tested only in the guest's own vibrations. The atom was also dropped into the widest channel in r²SCAN+rVV10 itself, and straight over the potential's best landing if that lay within the sheet and no other drop had reached it. The potential disfavours an unbonded atom, so DFT also followed the way straight through the widest channel. The path is the lowest over all those hops, which may be joined through copies by symmetry. Hops that looked far lower than the highest weren't climbed. No path was tried on which the atom stays behind in place of one of the sheet's, or carries one away, so a lower route may exist.", "lab_check": "This kind missed its only measured barrier: r²SCAN+rVV10 gives 4.2 eV for H through flat graphene, four times the 1.0 eV that one lab infers for it (Sun et al., arXiv:1912.09220), perhaps of another process. H's binding to graphene is within 3% of a value inferred from its lifetime on graphite, and Si's bond in graphene's vacancy within 4% of its imaged length. Six of seven observed sites or moments are right. The exception is H on h-BN, which is seen on B in a thin film, and here rests unbonded. Nothing is checked for the chalcogenides, or for a barrier at a defect.", "known_errors": "The search can miss a lower path or minimum. Two random cases that were searched again, harder and from another seed, gave the same within 1 meV, which is too few to say how often. The cell's size is still untested for atoms. The other functionals are at the main one's lattice constant, so part of their spread is strain. In graphene and h-BN, RPBE gains about 0.8 eV for each Å by which the sheet's bonds lengthen in all, which can be most of a low barrier, and rev-vdW-DF2 a third of that. ", "definitions": "A minimum counts if the guest has pulled none of the sheet's atoms from its place and lies within 4.3 Å of the defect's axis, or else only where no other was found. A landing is the lowest such one that an atom dropped from that side relaxed into, which can lie within the sheet, or any lower one on the paths at over 0.5 Å from the middle on that side, if the way from there has the same top. A barrier is the path's top over that landing, so it leaves out the energy to get away again afterwards. The binding energy is the free atom's and the empty sheet's, less that of the deepest minimum that counts, which needn't lie on the path. A height is over the sheet's middle plane, as that lies about the atom. ", "empty_sheet": {"cell": "B33N33H6", "lattice_constant_A": 2.498, "faces_are_alike": true, "widest_straight_channel_radius_to_the_nuclei_A": 1.72, "buckling_A": 0.01, "cell_moment_muB": 0, "gap_between_the_cells_levels_at_Γ_eV": {"r²SCAN+rVV10": 4.93, "HSE06+D3(BJ)": 5.62}, "about": "It was relaxed from the lowest form that an earlier search, in our DFT code, had found from starts near the plain cut. One whose atoms have hopped to other sites could be lower.", "largest_move_as_the_opening_relaxed_A": 0.17}, "free_atom_moment_muB": {"r²SCAN+rVV10": 3.0, "HSE06+D3(BJ)": 3.0, "rev-vdW-DF2": 3.0, "RPBE+D3(0)": 3.0}, "outcome": "There is no barrier to give, as no path gave a reliable top. The guest is one of the sheet's own elements, so it can fill an empty site, or change places with one of the sheet's atoms. Only its own passage was searched, and such an exchange may be far easier, so no rate is given.", "energies": {"binding_energy_eV": {"r²SCAN+rVV10": 0.72, "HSE06+D3(BJ)": 0.73, "rev-vdW-DF2": 1.06, "RPBE+D3(0)": 1.0}, "deepest_minimum_over_half_a_molecule_of_N₂_eV": {"r²SCAN+rVV10": 4.06, "HSE06+D3(BJ)": 4.14, "rev-vdW-DF2": 4.05, "RPBE+D3(0)": 4.03}, "deepest_minimum_over_an_adatom_on_the_perfect_sheet_eV": {"r²SCAN+rVV10": -0.54, "HSE06+D3(BJ)": -0.53, "rev-vdW-DF2": -0.55, "RPBE+D3(0)": -0.58}}, "agreement": {"binding_energy": "The 4 functionals span 0.34 eV (47% of r²SCAN+rVV10's value), and agree on the sign."}, "landing_from_above": {"height_A": 1.49, "nearest_neighbours_A": {"N": [1.51], "B": [1.51]}, "moment_in_the_guest's_paw_sphere_muB": 0.66, "guest_bader_charge_e": -0.64, "largest_move_of_a_sheet_atom_A": 0.74, "cell_moment_muB": {"r²SCAN+rVV10": 1.0, "HSE06+D3(BJ)": 1.0, "rev-vdW-DF2": 1.0, "RPBE+D3(0)": 1.0}, "gap_between_the_cells_levels_at_Γ_eV": {"r²SCAN+rVV10": 2.2, "HSE06+D3(BJ)": 3.28}}, "deepest_minimum": {"height_A": 1.45, "nearest_neighbours_A": {"B": [1.49], "N": [1.52]}, "moment_in_the_guest's_paw_sphere_muB": 0.66, "guest_bader_charge_e": -0.67, "largest_move_of_a_sheet_atom_A": 0.64, "cell_moment_muB": {"r²SCAN+rVV10": 1.0, "HSE06+D3(BJ)": 1.0, "rev-vdW-DF2": 1.0, "RPBE+D3(0)": 1.0}, "gap_between_the_cells_levels_at_Γ_eV": {"r²SCAN+rVV10": 2.32, "HSE06+D3(BJ)": 3.36}}, "held_in_the_widest_channel": {"about": "In r²SCAN+rVV10 on the quicker settings, with the atom held at the height at which that is narrowest, and all else roughly relaxed on a spring. It needn't be a minimum or a saddle.", "over_the_free_atom_eV": 0.7}, "lower_minimum_with_an_atom_of_the_sheet_out_of_its_place": {"under_the_deepest_that_counts_on_the_quicker_settings_eV": 3.08, "height_A": -0.54, "from_the_axis_A": 1.53, "nearest_neighbours_A": {"H": [1.02], "B": [1.46]}, "sheet_bonds_opened": ["B–H from 1.20 to 2.11 Å"]}, "structures": {"about": "Cartesian positions in Å, from r²SCAN+rVV10, of the guest and then of 24 of the sheet's atoms about its way.", "cell": [[14.99, 0.0, 0.0], [-7.495, 12.982, 0.0], [0.0, 0.0, 14.0]], "empty": ["N 0.00 2.95 0.00", "B 2.50 -2.89 0.00", "N 2.55 -1.47 0.00", "B 2.53 1.46 0.01", "B -5.00 -2.89 0.00", "N -3.75 -3.61 0.00", "N -5.00 -1.44 0.00", "B -5.00 1.45 0.00", "N -3.75 0.73 0.00", "B -1.25 -5.06 0.00", "B -2.50 -2.89 0.00", "N -1.24 -3.61 0.00", "B -3.75 -0.72 0.00", "N -2.55 -1.47 -0.01", "B -2.53 1.46 0.00", "N -2.51 2.88 0.00", "B 0.00 -2.92 0.00", "N 1.24 -3.61 0.00", "H 0.00 -1.72 0.00", "H -1.68 -0.97 -0.01", "H -1.49 0.86 0.00", "H 0.00 1.94 0.00", "H 1.49 0.86 0.01", "H 1.68 -0.97 0.01"], "landing_from_above": ["N -2.53 -2.06 1.95", "N 0.00 2.95 -0.32", "B 2.50 -2.89 0.06", "N 2.55 -1.48 0.02", "B 2.53 1.46 -0.21", "B -4.99 -2.90 0.23", "N -3.77 -3.63 0.34", "N -5.00 -1.44 0.24", "B -5.01 1.45 -0.04", "N -3.75 0.73 0.04", "B -1.24 -5.06 0.21", "B -2.51 -2.96 0.74", "N -1.23 -3.64 0.42", "B -3.80 -0.68 0.28", "N -2.54 -1.39 0.60", "B -2.52 1.46 -0.06", "N -2.50 2.88 -0.18", "B 0.01 -2.95 0.40", "N 1.25 -3.62 0.16", "H 0.02 -1.76 0.58", "H -1.69 -0.85 0.51", "H -1.49 0.86 -0.03", "H 0.01 1.94 -0.35", "H 1.49 0.86 -0.26", "H 1.68 -0.97 0.05"], "deepest_minimum": ["N -0.61 -3.21 1.82", "N 0.00 2.94 -0.14", "B 2.51 -2.90 -0.03", "N 2.56 -1.47 -0.12", "B 2.53 1.46 -0.26", "B -5.01 -2.88 0.03", "N -3.77 -3.62 0.13", "N -5.01 -1.44 0.06", "B -5.00 1.45 0.06", "N -3.75 0.73 0.16", "B -1.26 -5.10 0.31", "B -2.57 -2.88 0.38", "N -1.30 -3.63 0.54", "B -3.77 -0.72 0.24", "N -2.59 -1.48 0.48", "B -2.53 1.46 0.13", "N -2.50 2.88 0.02", "B 0.08 -2.83 0.56", "N 1.28 -3.60 0.17", "H -0.02 -1.69 0.19", "H -1.72 -1.00 0.63", "H -1.49 0.85 0.20", "H 0.00 1.93 -0.14", "H 1.50 0.86 -0.34", "H 1.68 -0.98 -0.07"]}, "run_times": ["r²SCAN+rVV10 relaxations of the perfect sheet's unit in VASP, at eight lattice constants (2 atoms): 412 s on 8 vCPUs (AMD EPYC).", "r²SCAN+rVV10 relaxation in VASP, with any trials of other spin states, 12 runs (72 to 73 atoms): 176 to 14,810 s each on 16 vCPUs (AMD EPYC, Intel Xeon).", "a search for resting places and paths, by the learned potential PET-MAD-S 1.6 (73 atoms): 1,133 s on 8 vCPUs (AMD EPYC).", "r²SCAN+rVV10 relaxation of one image across its path, in VASP, 112 runs (73 atoms): 553 to 3,729 s each on 16 vCPUs (AMD EPYC, Intel Xeon).", "r²SCAN+rVV10 search for a saddle in VASP, which didn't settle, 7 runs (73 atoms): 3,409 to 21,367 s each on 16 vCPUs (AMD EPYC).", "r²SCAN+rVV10 search for a saddle in VASP, with the guest's vibrations and any trials of other spin states there, 3 runs (73 atoms): 3,076 to 9,555 s each on 16 vCPUs (AMD EPYC, Intel Xeon).", "single points in VASP, with any trials of other spin states, by r²SCAN+rVV10, rev-vdW-DF2, RPBE+D3(0), 4 runs (72 to 73 atoms): 350 to 1,995 s each on 16 vCPUs (AMD EPYC).", "single points in VASP, with any trials of other spin states, by r²SCAN+rVV10, HSE06+D3(BJ), 4 runs (72 to 73 atoms): 269 to 1,066 s each on 32 vCPUs (AMD EPYC, Intel Xeon).", "single points in VASP, with any trials of other spin states, by r²SCAN+rVV10 (72 atoms): 195 s on 16 vCPUs (AMD EPYC).", "the guest's vibrations by finite differences, in r²SCAN+rVV10, in VASP (73 atoms): 1,092 s on 16 vCPUs (Intel Xeon).", "single points in VASP, with any trials of other spin states, by r²SCAN+rVV10, rev-vdW-DF2, RPBE+D3(0), 2 runs (1 to 2 atoms): 128 to 479 s each on 8 vCPUs (AMD EPYC).", "single points in VASP, with any trials of other spin states, by r²SCAN+rVV10, HSE06+D3(BJ), 2 runs (1 to 2 atoms): 149 to 303 s each on 8 vCPUs (AMD EPYC).", "single points in VASP, with any trials of other spin states, by r²SCAN+rVV10 (1 atoms): 145 s on 8 vCPUs (AMD EPYC).", "r²SCAN+rVV10 relaxation in VASP, with any trials of other spin states (2 atoms): 235 s on 8 vCPUs (AMD EPYC)."]}